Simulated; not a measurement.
{"formula": "LaP", "space_group": "Fm-3m", "property": "relaxed structure and ground state", "method": {"name": "revPBE+D3", "program": "dft", "in_general": "The crystal is relaxed with density functional theory in a plane-wave PAW code, using revPBE+D3, with spin. That is revPBE, a GGA functional, with the D3(BJ) correction for dispersion forces. DFT starts from a learned potential's guess (PET-MAD or PET-OMat) where that lies near the starting structure, and from the starting structure too where the guess goes far. A few collinear magnetic orders are tried wherever a moment survives, and the relaxation keeps the starting symmetry unless such an order lowers it. All this is at 0 K, for perfectly ordered crystals, without zero-point energy, spin–orbit coupling or a Hubbard U."}, "values": {"volume_Å3_per_atom": 26.5, "density_g_per_cm3": 5.32, "formation_energy_eV_per_atom": -1.573, "band_gap_eV": 0.0, "magnetic_order": "none"}, "structure": {"cell": {"a": 5.963}, "sites": [["La", "4a", 0, 0, 0], ["P", "4b", 0.5, 0.5, 0.5]], "relaxed_in": "revPBE+D3", "starting_structure": "a measured one from the Crystallography Open Database", "before_relaxation": {"space_group": "Fm-3m", "cell": {"a": 6.025}, "sites": [["La", "4a", 0, 0, 0], ["P", "4b", 0.5, 0.5, 0.5]]}}, "measured": ["Measured at an unlisted temperature: a = 6.025 Å (Meng and Ren, Journal of Solid State Chemistry 95, 346, 1991; COD 1538844). The relaxed volume is 3.1% smaller."], "notes_on_the_results": {"notes": ["Relaxed LaP: space group Fm-3m, 2 atoms in the primitive cell, 26.50 Å³ per atom, 5.32 g/cm³", "Neighbours: La has 6 P at 2.98 Å [LaP₆ octahedron]. P has 6 La at 2.98 Å.", "Formation energy: −1.573 eV per atom, from double hcp La (space group P6_3/mmc) and black P (space group Cmce; measured enthalpies usually start from red P or else from white P, which lies higher).", "Magnetism: no moments. No lower state came from starting with parallel spins.", "Band gap (revPBE+D3): none, as the valence and conduction bands overlap, by at least 0.18 eV. The density of states at the Fermi level, averaged over about 0.1 eV, is 0.06 per eV per atom."]}, "run_times": {"this_calculation": ["revPBE+D3 single point, 4 runs (2 atoms): from 1 s (1,024 k-points, light settings) to 2 s (1,024 k-points, spin-polarised, light settings) on 4 vCPUs (AMD EPYC), summing to 6 s.", "revPBE+D3 relaxation, 2 runs (2 atoms): 4 s (16×16×16 k-mesh, 2 steps) and 5 s (12×12×12 k-mesh, 5 steps) on 4 vCPUs (AMD EPYC).", "revPBE+D3 single point with band energies, 4 runs (2 atoms, 1,024 k-points): from 1 s (bands at 8 k-points) to 2 s (bands at 413 k-points) on 4 vCPUs (AMD EPYC), summing to 6 s.", "s-dftd3, D3 dispersion energies at several volumes (2 atoms): 2 s on 4 vCPUs (AMD EPYC).", "Together these used 92 vCPU-seconds."]}}